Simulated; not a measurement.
{"formula": "La2MgNi9", "space_group": "R3m", "property": "relaxed structure and formation energy", "method": {"name": "r²SCAN", "program": "dft", "known_error": "On magnetic metals in our tests, it missed measured formation enthalpies by 0.08 eV per atom and volumes by 2% on average. Its competing phases and elements may have used any of our builds. Put on one zero, their energies agreed within 0.13 meV per atom in nine of ten, but about one magnetic run in fifty ended in another state."}, "notes": ["A learned potential took the relaxation's first steps, and DFT finished it. No distortion of lower symmetry was looked for, except any that an order of spins or orbitals brings, so the crystal may be unstable against one.", "The hull is built from a list of measured and predicted phases of these elements, in the same method. Most of those were relaxed by a learned potential and then loosely by DFT, which in a few left the potential's cell as it was.", "In our tests the cohesive energies of 22 transition metals missed by 0.4 eV per atom on average, and a compound carries its elements' errors in proportion.", "The states at the Fermi level are averaged over about 0.1 eV.", "A label such as La1 counts that element's sites, in the structure's order.", "The formation energy is relative to double hcp La, hcp Mg and ferromagnetic fcc Ni.", "Our list of phases has no other structure of this formula, so none was compared.", "The relaxed crystal is itself among the listed phases, one from the Materials Project."], "caution": "Some of these results are doubtful; see the notes after them.", "structure": {"cell": {"a": 4.972, "c": 24.035}, "sites": [["La", "3a", 0, 0, 0], ["La", "3a", 0, 0, 0.1464], ["Mg", "3a", 0, 0, 0.2805], ["Ni", "3a", 0, 0, 0.4742], ["Ni", "3a", 0, 0, 0.6404], ["Ni", "3a", 0, 0, 0.8084], ["Ni", "9b", 0.1659, 0.8341, 0.3928], ["Ni", "9b", 0.1661, 0.8339, 0.558]], "relaxed_in": "r²SCAN", "before_relaxation": {"source": "a calculated one from the Materials Project", "space_group": "R3m", "cell": {"a": 4.993, "c": 24.041}, "sites": [["La", "3a", 0, 0, 0], ["La", "3a", 0, 0, 0.1471], ["Mg", "3a", 0, 0, 0.2839], ["Ni", "3a", 0, 0, 0.4756], ["Ni", "3a", 0, 0, 0.6416], ["Ni", "3a", 0, 0, 0.8092], ["Ni", "9b", 0.1654, 0.8346, 0.3928], ["Ni", "9b", 0.1657, 0.8343, 0.5598]]}}, "values": {"formation_energy_eV_per_atom": -0.234, "energy_above_hull_meV_per_atom": 4, "cohesive_energy_eV_per_atom": 4.52, "band_gap_eV": 0.0, "states_at_fermi_level_per_eV_per_atom": 0.72, "unenhanced_sommerfeld_coefficient_mJ_per_K2_per_mol_of_atoms": 1.69, "density_g_per_cm3": 8.04, "volume_Å3_per_atom": 14.29, "magnetic_order": "ferromagnetic", "kind_of_order_is_decided_in_this_method": false, "net_moment_μB_per_formula_unit": 2.09, "dimensions_of_bonding": 3, "is_polar": true, "nearest_neighbours_Å": {"Ni–Ni": 2.42, "Mg–Ni": 2.83, "La–Ni": 2.87}, "neighbours": {"La1": "12 Ni (6 at 2.87, 3 at 2.94 and 3 at 2.98 Å), 3 Mg at 3.14 Å and 1 La at 3.52 Å", "La2": "18 Ni (6 at 2.87, 6 at 3.12 and 6 at 3.25 Å), 1 Mg at 3.22 Å and 1 La at 3.52 Å", "Mg": "12 Ni (6 at 2.83, 3 at 2.94 and 3 at 3.05 Å) and 4 La (3 at 3.14 and 1 at 3.22 Å)", "Ni1 and Ni3": "9 Ni (6 at 2.42 to 2.47 and 3 at 2.87 Å) and 3 La at 2.87 Å", "Ni2": "6 Ni (3 at 2.44 and 3 at 2.51 Å), 3 La at 2.94 Å and 3 Mg at 2.94 Å [icosahedron]", "Ni4": "7 Ni at 2.42 to 2.51 Å, 4 La (2 at 2.87 and 2 at 3.25 Å) and 1 Mg at 3.05 Å [distorted icosahedron]", "Ni5": "7 Ni at 2.44 to 2.50 Å, 2 Mg at 2.83 Å and 3 La (1 at 2.98 and 2 at 3.12 Å) [icosahedron]"}, "lowest_mixture_of_other_formulas": [{"formula": "LaNi5", "space_group": "P6/mmm", "share_of_atoms": 0.5, "formation_energy_eV_per_atom": -0.235, "structure_is_from": "the Materials Project"}, {"formula": "LaMgNi4", "space_group": "F-43m", "share_of_atoms": 0.5, "formation_energy_eV_per_atom": -0.241, "structure_is_from": "the Materials Project"}], "energy_above_that_mixture_meV_per_atom": 4}, "notes_on_the_results": {"notes": ["The magnetic order is undecided, since the lowest states are too close to rank with confidence. DFT often gives a metal weak moments that the real one lacks, so this one's may not be real."]}, "run_times": {"relaxation_and_ground_state": ["The learned potential PET-OMat, first guess at the structure, which DFT may not use (12 atoms): 7 s on 4 vCPUs (Intel Xeon).", "r²SCAN single point, 15 runs: from 15 s (12 atoms, 256 k-points, light settings) to 3.5 min (24 atoms, 256 k-points, spin-polarised) on 4 vCPUs, summing to 17 min.", "r²SCAN single point (12 atoms, 500 k-points, spin-polarised): 25 s on 16 vCPUs (AMD EPYC).", "r²SCAN relaxation, 2 runs (12 atoms, 256 k-points): 28 s (4 steps) and 96 s (spin-polarised, 5 steps) on 4 vCPUs (Intel Xeon 6975P-C).", "r²SCAN single point with band energies (12 atoms, 512 k-points, bands at 150 k-points, spin-polarised): 27 s on 16 vCPUs (AMD EPYC).", "Together these used 91 vCPU-minutes."]}}